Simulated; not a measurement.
{"material": "ZrO2 with Sc on 6.25% of the cation sites and Ta on 6.25% of the cation sites, stress-free", "series": ["Fluorite oxides with 2 Sc on cation sites and 2 Ta on cation sites, in a cell of 32 formula units, stress-free: the host changes", "ZrO2 with 2 X on cation sites and 2 Ta on cation sites, in a cell of 32 formula units, stress-free: the element X changes", "ZrO2 with 2 Sc on cation sites and 2 X on cation sites, in a cell of 32 formula units, stress-free: the element X changes", "ZrO2 with n Sc on cation sites and n Ta on cation sites, in a cell of 32 formula units, stress-free: the number n changes"], "method": "Plane-wave PAW DFT in our DFT code, with static nuclei, in a neutral periodic cell of 32 formula units, Zr28Sc2Ta2O64. Structures were searched with the learned potential PET-MAD, which also proposed the steps, and relaxed on r²SCAN+rVV10's forces at the k-point (¼, ¼, ¼). Values in r²SCAN, PBEsol and LDA are each relaxed again in that functional, on its own lattice, and HSE06's are single points on the r²SCAN+rVV10 structures. Energies, gaps and charges are taken on four k-points that include Γ, after a search for lower electronic states, which also tries spin in the main method, and in the others if the gap is narrow. A gap is between the last filled and the first empty level there, a defect's included. The smooth cutoff is centred at 570 eV, or 510 eV in HSE06. The cell's edges are free and its angles held. The polar phase's long axis is a, its polar and spacer layers alternate along b, and its polar axis is c. Space groups are those of the pure oxides. The starting state was tested for a plateau by relaxing its atoms further, towards 0.001 eV/Å, and then its cell if they moved, and any fall of over 0.5 meV per formula unit was kept. The reversed states and any minimum on a route weren't tested so. The cations are in one fixed quasi-random arrangement. Coordinations are Hoppe's effective ones, with their weighted bond lengths. The dopants' and vacancies' sites aren't searched again in the reversed state, so it can differ in energy. Uniform reversal is a climbing elastic band on which the rows of anions along c are held in step, as is the ions' net shift along a and b. The atoms are otherwise free. A barrier is its top over the starting state. That top wasn't tested for a second unstable direction, so a lower way may lie beside it. The polarisation is half the charge that a reversal moves along c, by Berry phases. Those phases, and the images' and the reversed state's energies, are at (¼, ¼, ¼). The steepest slope is the field along c at which the band's own path would run downhill throughout. Nothing is relaxed in a field, so it only estimates the intrinsic coercive field. Real films switch by nuclei and moving walls, at lower fields. The free path holds no atoms, and its barrier depends on the cell's size. It was searched with PET-MAD, on which its way between the saddles rests. The other methods have only the saddle that is highest in the main one.", "known_errors": ["The checks against measurements give mean differences, for r²SCAN+rVV10 unless another method is named. Our marks were set beforehand. A value's is in brackets, and changes between compositions or stresses have to be within 50% of their size, with 80% going the right way.", "The polarisation by the tetragonal route, against spontaneous ones inferred from Y-doped HfO2 films: 12% off on 3 values (mark 20%). This met our marks.", "That polarisation, against √3 times the remanent one of (111) HfO2 films with Ce, Y or Zr: 2.1 times as large on 5 values (mark 20%); the changes are 46% off; 2 of 2 go the right way. This missed our marks. A remanent value counts only the part of a film that is polar and switches.", "The steepest slope of a uniform reversal's energy against its polarisation, on the route where it's least, against the coercive fields along c of (111) HfO2 films with Ce, Y or Zr: 7.7 times as large on 5 values (mark 50%). This missed our marks. Films switch by nuclei and moving walls.", "Barriers have no measured values. Other dopants weren't checked, nor the effects of vacancies or strain.", "VASP's r²SCAN+rVV10 differs by 4% on 22 barriers (of 74 meV per formula unit on average).", "In undoped crystals, on 24 barriers (of 106 meV per formula unit on average), the differences from the RPA are 5% for r²SCAN+rVV10, 7% for r²SCAN, 5% for PBEsol, 9% for LDA and 12% for HSE06.", "The free path is searched twice, the second time harder, and the lower sound one is kept. ", "Our DFT code warns that the Berry phases' mesh is coarse, but 2×2×4 k-points changed 15 polarisations by 0.3% at most.", "Another quasi-random arrangement of the dopants changed 48 uniform barriers by 11% on average, and 37 meV per formula unit at most."], "starting_state": {"r²SCAN+rVV10": {"a_b_c_A": [5.258, 5.044, 5.07], "volume_per_cation_site_A3": 33.61, "by_element": {"Sc": {"coordination": 6.6, "bond_A": 2.157, "bader_charge_e": 2.13}, "Zr": {"coordination": 6.7, "bond_A": 2.144, "bader_charge_e": 2.69}, "Ta": {"coordination": 6.6, "bond_A": 2.044, "bader_charge_e": 3.04}, "O": {"coordination": 3.4, "bond_A": 2.135, "bader_charge_e": -1.34}}, "mean_anion_shifts_from_fluorite_A": {"tetragonal_along_a": 0.358, "polar_along_c": 0.286, "antipolar_along_c": 0.281}}, "gap_eV": {"r²SCAN+rVV10": 4.15, "HSE06": 5.27}}, "uniform_reversal": {"by the tetragonal structure": {"motion": "The threefold oxygens go back through their fluorite sites, and the same layers end polar.", "barrier_meV_per_formula_unit": {"r²SCAN+rVV10": 45.7, "r²SCAN": 44.2, "PBEsol": 45.2, "LDA": 42.4, "HSE06": 44.6}, "polarisation_uC_per_cm2": {"r²SCAN+rVV10": 53.9, "r²SCAN": 51.8, "PBEsol": 54.7, "LDA": 56.9}, "steepest_slope_as_a_field_there_and_back_MV_per_cm": {"r²SCAN+rVV10": [10.6, 11.8], "r²SCAN": [9.6, 11.2], "PBEsol": [11.0, 12.0], "LDA": [11.1, 11.9]}, "reversed_state's_energy_meV_per_formula_unit": {"r²SCAN+rVV10": -0.9, "r²SCAN": -0.7, "PBEsol": -0.7, "LDA": -0.8}, "r²SCAN+rVV10": {"tetragonal_minimum": "yes", "anions'_mean_travel_against_the_cations_A": 0.573, "effective_charge_of_an_anion_over_that_travel_e": -1.97, "images": {"charge_switched_uC_per_cm2": [0.0, 7.6, 14.8, 22.5, 31.5, 41.2, 54.1, 66.1, 76.9, 85.3, 92.9, 100.2, 107.8], "energy_meV_per_formula_unit": [0.0, 6.9, 22.0, 36.8, 43.0, 38.9, 33.2, 39.9, 45.8, 40.0, 24.1, 7.0, -0.9], "largest_force_left_eV_per_A": 0.05}}, "top": {"r²SCAN+rVV10": {"a_b_c_A": [5.231, 5.077, 5.08], "volume_per_cation_site_A3": 33.73, "by_element": {"Sc": {"coordination": 6.2, "bond_A": 2.148, "bader_charge_e": 2.14}, "Zr": {"coordination": 6.3, "bond_A": 2.136, "bader_charge_e": 2.69}, "Ta": {"coordination": 5.5, "bond_A": 1.996, "bader_charge_e": 3.02}, "O": {"coordination": 3.1, "bond_A": 2.125, "bader_charge_e": -1.34}}, "mean_anion_shifts_from_fluorite_A": {"tetragonal_along_a": 0.307, "polar_along_c": -0.116, "antipolar_along_c": -0.083}}, "gap_eV": {"r²SCAN+rVV10": 4.34, "HSE06": 5.48}}}, "with the layers changing roles": {"motion": "The spacer layers turn polar as the polar ones turn into spacers. Halfway is the Pbcn structure, or the tetragonal one where the antipolar shift vanishes.", "barrier_meV_per_formula_unit": {"r²SCAN+rVV10": 92.8, "r²SCAN": 64.5, "PBEsol": 93.7, "HSE06": 47.7}, "HSE06_along_the_band": {"about": "The r²SCAN+rVV10 top is image 4, where the start is 0. HSE06 was run on each inner image whose r²SCAN+rVV10 energy over the start is positive and exceeds 80% of HSE06's at that top, and its highest counts as its top. Its own path wasn't relaxed.", "energy_by_image_meV_per_formula_unit": {"2": 29.7, "3": 47.1, "4": 40.7, "5": 31.6, "6": 23.3, "7": 31.4, "8": 40.7, "9": 47.7, "10": 30.8}}, "another_way": "In r²SCAN+rVV10 this band keeps an antipolar shift halfway, as the Pbcn structure does. A second band to the same state, begun by the tetragonal structure, has a barrier of 46.2 meV per formula unit. So this route's other values aren't for the lowest way to that state.", "polarisation_uC_per_cm2": {"r²SCAN+rVV10": 53.8, "r²SCAN": 51.7, "PBEsol": 54.6, "LDA": 56.8}, "steepest_slope_as_a_field_there_and_back_MV_per_cm": {"r²SCAN+rVV10": [15.0, 14.3], "r²SCAN": [11.8, 11.3], "PBEsol": [15.1, 14.4]}, "reversed_state's_energy_meV_per_formula_unit": {"r²SCAN+rVV10": 1.1, "r²SCAN": 1.2, "PBEsol": 1.1, "LDA": 1.1}, "no_field": "In LDA the band takes another way, or is too irregular for one.", "antipolar_shift_near_halfway_A": {"r²SCAN+rVV10": 0.37, "r²SCAN": 0.38, "PBEsol": 0.37, "LDA": 0.0}, "r²SCAN+rVV10": {"anions'_mean_travel_against_the_cations_A": 0.572, "effective_charge_of_an_anion_over_that_travel_e": -1.97, "images": {"charge_switched_uC_per_cm2": [0.0, 11.0, 23.3, 35.1, 46.9, 51.1, 53.2, 55.8, 59.0, 71.3, 84.0, 96.6, 107.6], "energy_meV_per_formula_unit": [0.0, 13.0, 47.7, 80.7, 92.9, 91.9, 91.1, 91.9, 92.9, 81.4, 48.6, 14.0, 1.1], "largest_force_left_eV_per_A": 0.04}}, "top": {"r²SCAN+rVV10": {"a_b_c_A": [5.57, 5.018, 5.154], "volume_per_cation_site_A3": 36.02, "by_element": {"Sc": {"coordination": 5.9, "bond_A": 2.111, "bader_charge_e": 2.14}, "Zr": {"coordination": 5.7, "bond_A": 2.094, "bader_charge_e": 2.7}, "Ta": {"coordination": 5.6, "bond_A": 1.983, "bader_charge_e": 3.04}, "O": {"coordination": 2.8, "bond_A": 2.085, "bader_charge_e": -1.34}}, "mean_anion_shifts_from_fluorite_A": {"tetragonal_along_a": 0.504, "polar_along_c": 0.041, "antipolar_along_c": 0.316}}, "gap_eV": {"r²SCAN+rVV10": 4.66, "HSE06": 5.8}}}, "across the cation planes": {"motion": "The threefold oxygens go on through a plane of cations, by the Pbcm structure. That moves charge the opposite way to the other two routes.", "barrier_meV_per_formula_unit": {"r²SCAN+rVV10": 126.5, "r²SCAN": 138.5, "PBEsol": 131.0, "LDA": 128.0, "HSE06": 159.2}, "polarisation_uC_per_cm2": {"r²SCAN+rVV10": 67.0, "r²SCAN": 68.5, "PBEsol": 66.8, "LDA": 66.5}, "steepest_slope_as_a_field_there_and_back_MV_per_cm": {"r²SCAN+rVV10": [13.9, 13.9], "r²SCAN": [14.7, 14.7], "PBEsol": [14.6, 14.5], "LDA": [14.7, 14.7]}, "reversed_state's_energy_meV_per_formula_unit": {"r²SCAN+rVV10": 0.3, "r²SCAN": 0.4, "PBEsol": 0.3, "LDA": 0.2}, "r²SCAN+rVV10": {"anions'_mean_travel_against_the_cations_A": 0.696, "effective_charge_of_an_anion_over_that_travel_e": -2.02, "images": {"charge_switched_uC_per_cm2": [0.0, 8.6, 19.6, 33.4, 49.5, 66.8, 84.4, 100.8, 114.6, 125.3, 134.0], "energy_meV_per_formula_unit": [0.0, 8.0, 33.8, 73.8, 111.4, 126.4, 110.9, 73.1, 33.4, 8.3, 0.3], "largest_force_left_eV_per_A": 0.04}}, "top": {"r²SCAN+rVV10": {"a_b_c_A": [5.281, 4.989, 4.984], "volume_per_cation_site_A3": 32.82, "by_element": {"Sc": {"coordination": 5.8, "bond_A": 2.12, "bader_charge_e": 2.12}, "Zr": {"coordination": 6.2, "bond_A": 2.13, "bader_charge_e": 2.68}, "Ta": {"coordination": 5.8, "bond_A": 1.997, "bader_charge_e": 3.01}, "O": {"coordination": 3.0, "bond_A": 2.104, "bader_charge_e": -1.33}}, "mean_anion_shifts_from_fluorite_A": {"tetragonal_along_a": 0.368, "polar_along_c": 0.621, "antipolar_along_c": 0.621}}, "gap_eV": {"r²SCAN+rVV10": 4.2, "HSE06": 5.23}}}}, "easiest_uniform_route": {"r²SCAN+rVV10": "by the tetragonal structure or with the layers changing roles (within 2 meV)", "note": "r²SCAN+rVV10 counts the second band with the layers changing roles. The other methods have only the first bands."}, "lowest_free_path_found": {"search": "PET-MAD relaxed 14 paths, towards 3 reversed states. The one that was kept, by its r²SCAN+rVV10 top, began as the route by the tetragonal structure, taken as a moving front. It has 4 high summits in PET-MAD, of which r²SCAN+rVV10 refined 1. No path began from the second, lower band with the layers changing roles, which might have led to a lower one.", "barrier_meV_per_formula_unit": {"r²SCAN+rVV10": 41.6, "r²SCAN": 40.0, "PBEsol": 41.2, "LDA": 38.4, "HSE06": 40.2}, "r²SCAN+rVV10": {"barrier_eV_per_cell": 1.33, "barrier_over_the_lowest_uniform_one": 0.91, "rows_of_oxygen_at_the_top": {"under a fifth of the way": 0, "on their way": 8, "over four fifths of the way": 0}}, "top": {"r²SCAN+rVV10": {"a_b_c_A": [5.232, 5.074, 5.08], "volume_per_cation_site_A3": 33.72, "by_element": {"Sc": {"coordination": 6.2, "bond_A": 2.152, "bader_charge_e": 2.14}, "Zr": {"coordination": 6.3, "bond_A": 2.137, "bader_charge_e": 2.69}, "Ta": {"coordination": 5.8, "bond_A": 2.007, "bader_charge_e": 3.03}, "O": {"coordination": 3.1, "bond_A": 2.126, "bader_charge_e": -1.34}}, "mean_anion_shifts_from_fluorite_A": {"tetragonal_along_a": 0.307, "polar_along_c": -0.117, "antipolar_along_c": -0.09}}, "gap_eV": {"r²SCAN+rVV10": 4.36, "HSE06": 5.5}}}, "changes": {"from": "ZrO2, stress-free", "the barrier to uniform reversal by the tetragonal structure, in meV per formula unit": {"r²SCAN+rVV10": 3.5, "r²SCAN": 3.4, "PBEsol": 3.7, "LDA": 3.4, "HSE06": 3.5, "methods_agree_on_the_sign": "yes"}, "the barrier to uniform reversal with the layers changing roles, in meV per formula unit": {"r²SCAN+rVV10": -16.3, "r²SCAN": -14.7, "PBEsol": -14.3, "HSE06": -11.8, "methods_agree_on_the_sign": "yes among these, but there is no value in LDA", "note": "The other case's record lists a doubt on this."}, "the barrier to uniform reversal across the cation planes, in meV per formula unit": {"r²SCAN+rVV10": -2.6, "r²SCAN": -3.9, "PBEsol": -3.8, "LDA": -2.7, "HSE06": -4.6, "methods_agree_on_the_sign": "yes"}, "the barrier on the lowest free path found, in meV per formula unit": {"r²SCAN+rVV10": -0.6, "r²SCAN": -0.8, "PBEsol": -0.4, "LDA": 0.1, "HSE06": -0.7, "methods_agree_on_the_sign": "too close to tell"}, "the polarisation that reverses by the tetragonal structure, in μC/cm²": {"r²SCAN+rVV10": 0.2, "r²SCAN": 0.1, "PBEsol": 0.2, "LDA": 0.5, "methods_agree_on_the_sign": "too close to tell"}, "the polarisation that reverses across the cation planes, in μC/cm²": {"r²SCAN+rVV10": 0.5, "r²SCAN": 0.7, "PBEsol": 0.6, "LDA": 0.4, "methods_agree_on_the_sign": "yes"}}, "r²SCAN+rVV10_structure_at_the_top_by_the_tetragonal_structure": {"cell_A": [[10.463, 0.0, 0.0], [0.0, 10.154, 0.0], [0.0, 0.0, 10.159]], "fractional_positions": {"Sc": "0.9915 0.0001 0.0280; 0.4971 0.5053 0.5272", "Zr": "0.9920 0.0033 0.5237; 0.9995 0.2419 0.2716; 0.0066 0.2410 0.7796; 0.9932 0.4951 0.0249; 0.9971 0.5046 0.5262; 0.0063 0.7517 0.2718; 0.0070 0.7468 0.7804; 0.2587 0.0051 0.2749; 0.2541 0.0038 0.7786; 0.2417 0.2427 0.0282; 0.2446 0.2473 0.5315; 0.2516 0.4968 0.7745; 0.2457 0.7439 0.0261; 0.2419 0.7535 0.5244; 0.4963 0.0040 0.0275; 0.4929 0.0023 0.5270; 0.5063 0.2501 0.2801; 0.5084 0.2519 0.7735; 0.4953 0.4992 0.0232; 0.5091 0.7462 0.2767; 0.7532 0.9992 0.2745; 0.7553 0.0014 0.7787; 0.7431 0.2452 0.0261; 0.7436 0.2461 0.5267; 0.7585 0.5039 0.2777; 0.7566 0.4987 0.7705; 0.7499 0.7482 0.0257; 0.7452 0.7464 0.5259", "Ta": "0.2606 0.5034 0.2822; 0.5055 0.7415 0.7761", "O": "0.1452 0.1139 0.1519; 0.1028 0.1282 0.4033; 0.1456 0.1179 0.6506; 0.1056 0.1145 0.9008; 0.0850 0.3525 0.1280; 0.1693 0.3750 0.3805; 0.0944 0.3641 0.6349; 0.1570 0.3615 0.8846; 0.1584 0.6052 0.1538; 0.1061 0.6207 0.3967; 0.1514 0.6182 0.6479; 0.1034 0.6156 0.9037; 0.0940 0.8510 0.1229; 0.1562 0.8705 0.3799; 0.0834 0.8586 0.6270; 0.1681 0.8536 0.8724; 0.3963 0.1369 0.1488; 0.3534 0.1359 0.3992; 0.3958 0.1400 0.6484; 0.3548 0.1234 0.9034; 0.3302 0.3959 0.1368; 0.4134 0.3995 0.3740; 0.3447 0.3934 0.6310; 0.4040 0.3798 0.8877; 0.4026 0.6377 0.1380; 0.3478 0.6361 0.3851; 0.4047 0.6533 0.6398; 0.3551 0.6319 0.8846; 0.3422 0.8917 0.1261; 0.4087 0.8855 0.3813; 0.3302 0.9023 0.6218; 0.4182 0.8781 0.8740; 0.6437 0.1166 0.1479; 0.6012 0.1195 0.4000; 0.6455 0.1175 0.6489; 0.6035 0.1206 0.8980; 0.5847 0.3603 0.1297; 0.6652 0.3589 0.3774; 0.5971 0.3684 0.6352; 0.6561 0.3703 0.8869; 0.6514 0.6158 0.1434; 0.6062 0.6187 0.3968; 0.6477 0.6266 0.6547; 0.5968 0.6230 0.8932; 0.5962 0.8678 0.1413; 0.6544 0.8692 0.3953; 0.5800 0.8644 0.6473; 0.6583 0.8627 0.8878; 0.8905 0.1275 0.1508; 0.8510 0.1285 0.3998; 0.8964 0.1324 0.6489; 0.8531 0.1318 0.8981; 0.8376 0.3837 0.1325; 0.9166 0.3880 0.3800; 0.8436 0.3880 0.6279; 0.9073 0.3832 0.8802; 0.9034 0.6250 0.1516; 0.8552 0.6313 0.4024; 0.8994 0.6312 0.6509; 0.8511 0.6266 0.9004; 0.8456 0.8781 0.1391; 0.9071 0.8851 0.3820; 0.8339 0.8905 0.6293; 0.9082 0.8833 0.8824"}}, "notes_on_the_results": {"doubts": ["In LDA the band with the layers changing roles settled on another way than in r²SCAN+rVV10, so its top (43.6 meV per formula unit) isn't counted as this route's barrier."]}, "run_times": ["tighter r²SCAN+rVV10 relaxations of the phases in our DFT code, 14 runs (96 atoms): 40 to 160 s each on 8 vCPUs (AMD EPYC, Intel Xeon).", "one route's r²SCAN+rVV10 relaxations and elastic bands in our DFT code, with starts and steps from PET-MAD, 4 runs (96 atoms): 480 to 1,483 s each on 8 vCPUs (AMD EPYC, Intel Xeon).", "a search for paths with PET-MAD, and its r²SCAN+rVV10 saddles in our DFT code, 2 runs (96 atoms): 787 to 1,762 s each on 16 vCPUs (Intel Xeon 6975P-C, Intel Xeon Platinum 8488C).", "r²SCAN+rVV10 single points in our DFT code, with a search for lower electronic states and Bader charges (96 atoms): 1,195 s on 8 vCPUs (AMD EPYC).", "the phases, bands and saddle relaxed again in r²SCAN, in our DFT code, with steps from PET-MAD (96 atoms): 1,277 s on 8 vCPUs (AMD EPYC).", "tighter r²SCAN relaxations of the phases in our DFT code (96 atoms): 349 s on 8 vCPUs (AMD EPYC).", "r²SCAN single points in our DFT code, with a search for lower electronic states (96 atoms): 990 s on 8 vCPUs (Intel Xeon).", "the phases, bands and saddle relaxed again in PBEsol, in our DFT code, with steps from PET-MAD (96 atoms): 827 s on 8 vCPUs (AMD EPYC).", "tighter PBEsol relaxations of the phases in our DFT code (96 atoms): 347 s on 8 vCPUs (Intel Xeon).", "PBEsol single points in our DFT code, with a search for lower electronic states (96 atoms): 423 s on 8 vCPUs (Intel Xeon).", "the phases, bands and saddle relaxed again in LDA, in our DFT code, with steps from PET-MAD (96 atoms): 1,852 s on 8 vCPUs (AMD EPYC).", "tighter LDA relaxations of the phases in our DFT code (96 atoms): 185 s on 8 vCPUs (AMD EPYC).", "LDA single points in our DFT code, with a search for lower electronic states (96 atoms): 204 s on 8 vCPUs (Intel Xeon).", "HSE06 single points in our DFT code, with a search for lower electronic states, 2 runs (96 atoms): 64 to 70 s each on one H100.", "r²SCAN+rVV10 single points in our DFT code, with a search for lower electronic states and Berry phases (96 atoms): 1,666 s on 16 vCPUs (Intel Xeon Platinum 8488C).", "r²SCAN single points in our DFT code, with a search for lower electronic states and Berry phases (96 atoms): 2,713 s on 8 vCPUs (Intel Xeon).", "PBEsol single points in our DFT code, with a search for lower electronic states and Berry phases (96 atoms): 561 s on 8 vCPUs (Intel Xeon).", "LDA single points in our DFT code, with a search for lower electronic states and Berry phases (96 atoms): 1,027 s on 8 vCPUs (Intel Xeon).", "r²SCAN+rVV10 single points in our DFT code, with a search for lower electronic states, 2 runs (96 atoms): 125 to 167 s each on 16 vCPUs (Intel Xeon 6975P-C).", "r²SCAN+rVV10 single points in our DFT code, with a search for lower electronic states (96 atoms): 146 s on 8 vCPUs (AMD EPYC)."]}